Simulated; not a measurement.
{"material": "amorphous Si₀.₈La₀.₂O₁.₉ on 4H-SiC", "family": "amorphous insulators on GaN and silicon carbide", "design": {"channel": "4H-SiC", "host": "Si", "guest": "La", "share": 0.2, "nitrogen": 0}, "what": "one periodic stack of amorphous Si₀.₈La₀.₂O₁.₉ and 4H-SiC(0001), with two interfaces", "formula": "La8C120H24O88Si152", "method": "Quenched from the melt with the learned potential PET-MAD, and partly relaxed in r²SCAN with the channel's inner planes held. The barriers use this stack's line-up, HSE06 edges for the channel, and dielectric-dependent PBE0 edges for the vibrating glass. The channel is two mirrored halves, whose backs are capped with hydrogen and face each other across a gap.", "check_against_measurements": {"summary": "Barriers for holes were compared with 18 photoemission values from three groups, mostly of simple oxides on GaN. A change of insulator within one group's values was 0.63 eV off, against 1.03 eV for predicting no change, but among the metal oxides alone it was hardly better than predicting no change. Barriers for electrons failed the same check (1.6 eV off, no better than no change), and oxynitrides, the interface's own dipole and the other properties are unchecked.", "properties": {"barrier for holes": {"bar": "missed, with an error in a change of 0.63 eV, where 0.5 was allowed and predicting no change gives 1.03", "least_change_taken_as_resolved": "0.65 eV"}}, "failed": {"barrier for electrons": "an error in a change of 1.63 eV, against a bar of 0.50 and 1.60 for predicting no change"}}, "caveats": ["The hybrid's gaps of these glasses can miss those of real films by about 2 eV either way. Silica's is 9.9 eV against a measured 8.9 (Afanas'ev and Stesmans, 2000), and MgO's barriers on GaN are 2.3 eV for holes and 0.1 for electrons, against a measured 1.2 and 2.8 (Supardan and colleagues, 2019)."], "caution": "Some of these results are doubtful; see the notes after them.", "against_photoemission": "This very pair wasn't compared. In the check's SiO₂ on 4H-SiC, the insulator's conduction edge over the channel's valence edge is 0.13 eV above one group's measured value, and the barrier for holes is 0.88 eV above one group's measured value. This design may miss by another amount.", "quench_ps": 13.8, "barriers_ev": {"electrons": 2.479, "holes": 2.553}, "r2scan_gap_at_one_k_point_ev": 2.998, "largest_force_left_ev_angstrom": 0.025, "structure_from_learned_potential": {"lattice_angstrom": [[9.228, 5.328, 0.0], [-9.228, 5.328, 0.0], [0.0, 0.0, 49.324]], "sites_fractional": [["Si", 0.9986, 0.4991, 0.5548], ["Si", 0.1683, 0.8378, 0.5556], ["Si", 0.0015, 0.0023, 0.5556], ["Si", 0.1681, 0.3338, 0.5543], ["Si", 0.3241, 0.665, 0.5561], ["Si", 0.3317, 0.1683, 0.5555], ["Si", 0.5015, 0.507, 0.5573], ["Si", 0.6649, 0.8313, 0.5564], ["Si", 0.5019, 0.0022, 0.554], ["Si", 0.6656, 0.3324, 0.5538], ["Si", 0.8419, 0.6659, 0.5573], ["Si", 0.8324, 0.1671, 0.5542], ["C", 0.1622, 0.6679, 0.5422], ["C", 0.3361, 0.0042, 0.5428], ["C", 0.1665, 0.1671, 0.5418], ["C", 0.3339, 0.5022, 0.5433], ["C", 0.4975, 0.8318, 0.5435], ["C", 0.4988, 0.3372, 0.5441], ["C", 0.6717, 0.6674, 0.5444], ["C", 0.8323, 0.999, 0.5437], ["C", 0.667, 0.1669, 0.541], ["C", 0.8325, 0.499, 0.5424], ["C", 1.0, 0.8354, 0.5434], ["C", 0.0011, 0.3335, 0.5428], ["Si", 0.1658, 0.667, 0.5044], ["Si", 0.3337, 0.0008, 0.5044], ["Si", 0.1667, 0.1665, 0.5041], ["Si", 0.3337, 0.5005, 0.5048], ["Si", 0.4994, 0.8328, 0.5048], ["Si", 0.4994, 0.3344, 0.5049], ["Si", 0.6679, 0.6666, 0.5052], ["Si", 0.8329, 0.9993, 0.5048], ["Si", 0.6666, 0.1665, 0.5036], ["Si", 0.8334, 0.5004, 0.5043], ["Si", 0.9995, 0.8334, 0.5049], ["Si", 0.0003, 0.3336, 0.5043], ["C", 0.1667, 0.5, 0.4919], ["C", 0.3333, 0.8333, 0.4919], ["C", 0.1667, 1.0, 0.4919], ["C", 0.3333, 0.3333, 0.4919], ["C", 0.5, 0.6667, 0.4919], ["C", 0.5, 0.1667, 0.4919], ["C", 0.6667, 0.5, 0.4919], ["C", 0.8333, 0.8333, 0.4919], ["C", 0.6667, 1.0, 0.4919], ["C", 0.8333, 0.3333, 0.4919], ["C", 0.0, 0.6667, 0.4919], ["C", 0.0, 0.1667, 0.4919], ["Si", 0.1667, 0.5, 0.4535], ["Si", 0.3333, 0.8333, 0.4535], ["Si", 0.1667, 1.0, 0.4535], ["Si", 0.3333, 0.3333, 0.4535], ["Si", 0.5, 0.6667, 0.4535], ["Si", 0.5, 0.1667, 0.4535], ["Si", 0.6667, 0.5, 0.4535], ["Si", 0.8333, 0.8333, 0.4535], ["Si", 0.6667, 1.0, 0.4535], ["Si", 0.8333, 0.3333, 0.4535], ["Si", 0.0, 0.6667, 0.4535], ["Si", 0.0, 0.1667, 0.4535], ["C", 0.1667, 0.6667, 0.4407], ["C", 0.3333, 0.0, 0.4407], ["C", 0.1667, 0.1667, 0.4407], ["C", 0.3333, 0.5, 0.4407], ["C", 0.5, 0.8333, 0.4407], ["C", 0.5, 0.3333, 0.4407], ["C", 0.6667, 0.6667, 0.4407], ["C", 0.8333, 0.0, 0.4407], ["C", 0.6667, 0.1667, 0.4407], ["C", 0.8333, 0.5, 0.4407], ["C", 0.0, 0.8333, 0.4407], ["C", 0.0, 0.3333, 0.4407], ["Si", 0.1667, 0.6667, 0.4024], ["Si", 0.3333, 0.0, 0.4024], ["Si", 0.1667, 0.1667, 0.4024], ["Si", 0.3333, 0.5, 0.4024], ["Si", 0.5, 0.8333, 0.4024], ["Si", 0.5, 0.3333, 0.4024], ["Si", 0.6667, 0.6667, 0.4024], ["Si", 0.8333, 0.0, 0.4024], ["Si", 0.6667, 0.1667, 0.4024], ["Si", 0.8333, 0.5, 0.4024], ["Si", 0.0, 0.8333, 0.4024], ["Si", 0.0, 0.3333, 0.4024], ["C", 1.0, 0.5, 0.3898], ["C", 0.1667, 0.8333, 0.3898], ["C", 0.0, 0.0, 0.3898], ["C", 0.1667, 0.3333, 0.3898], ["C", 0.3333, 0.6667, 0.3898], ["C", 0.3333, 0.1667, 0.3898], ["C", 0.5, 0.5, 0.3898], ["C", 0.6667, 0.8333, 0.3898], ["C", 0.5, 1.0, 0.3898], ["C", 0.6667, 0.3333, 0.3898], ["C", 0.8333, 0.6667, 0.3898], ["C", 0.8333, 0.1667, 0.3898], ["Si", 1.0, 0.5, 0.3514], ["Si", 0.1667, 0.8333, 0.3514], ["Si", 0.0, 0.0, 0.3514], ["Si", 0.1667, 0.3333, 0.3514], ["Si", 0.3333, 0.6667, 0.3514], ["Si", 0.3333, 0.1667, 0.3514], ["Si", 0.5, 0.5, 0.3514], ["Si", 0.6667, 0.8333, 0.3514], ["Si", 0.5, 1.0, 0.3514], ["Si", 0.6667, 0.3333, 0.3514], ["Si", 0.8333, 0.6667, 0.3514], ["Si", 0.8333, 0.1667, 0.3514], ["C", 0.1667, 0.6667, 0.3386], ["C", 0.3333, 0.0, 0.3386], ["C", 0.1667, 0.1667, 0.3386], ["C", 0.3333, 0.5, 0.3386], ["C", 0.5, 0.8333, 0.3386], ["C", 0.5, 0.3333, 0.3386], ["C", 0.6667, 0.6667, 0.3386], ["C", 0.8333, 0.0, 0.3386], ["C", 0.6667, 0.1667, 0.3386], ["C", 0.8333, 0.5, 0.3386], ["C", 0.0, 0.8333, 0.3386], ["C", 0.0, 0.3333, 0.3386], ["H", 0.1667, 0.6667, 0.3169], ["H", 0.3333, 0.0, 0.3169], ["H", 0.1667, 0.1667, 0.3169], ["H", 0.3333, 0.5, 0.3169], ["H", 0.5, 0.8333, 0.3169], ["H", 0.5, 0.3333, 0.3169], ["H", 0.6667, 0.6667, 0.3169], ["H", 0.8333, 0.0, 0.3169], ["H", 0.6667, 0.1667, 0.3169], ["H", 0.8333, 0.5, 0.3169], ["H", 0.0, 0.8333, 0.3169], ["H", 0.0, 0.3333, 0.3169], ["Si", 0.002, 0.5022, 0.0008], ["Si", 0.1682, 0.8323, 0.9996], ["Si", 0.0044, 0.0009, 0.002], ["Si", 0.1642, 0.3342, 0.0021], ["Si", 0.3449, 0.6675, 0.9971], ["Si", 0.3315, 0.1786, 0.0004], ["Si", 0.5061, 0.505, 0.0019], ["Si", 0.6728, 0.8401, 0.0007], ["Si", 0.5021, 0.0179, 0.997], ["Si", 0.6683, 0.3396, 0.0007], ["Si", 0.8383, 0.6696, 1.0], ["Si", 0.8298, 0.1636, 0.9997], ["C", 0.1749, 0.668, 0.0117], ["C", 0.3321, 0.0061, 0.0106], ["C", 0.1657, 0.1692, 0.0145], ["C", 0.3359, 0.5019, 0.013], ["C", 0.5029, 0.8431, 0.0101], ["C", 0.5019, 0.3368, 0.0137], ["C", 0.6729, 0.673, 0.013], ["C", 0.8378, 0.0035, 0.0135], ["C", 0.6679, 0.1715, 0.0125], ["C", 0.8353, 0.5034, 0.0132], ["C", 0.0034, 0.8336, 0.0134], ["C", 0.9961, 0.3329, 0.0124], ["Si", 0.169, 0.667, 0.0505], ["Si", 0.3332, 0.0009, 0.0503], ["Si", 0.1667, 0.1669, 0.052], ["Si", 0.3337, 0.5009, 0.0512], ["Si", 0.4997, 0.8355, 0.05], ["Si", 0.5001, 0.3336, 0.0516], ["Si", 0.6683, 0.668, 0.0513], ["Si", 0.834, 0.0007, 0.0515], ["Si", 0.6666, 0.167, 0.0509], ["Si", 0.8335, 0.5006, 0.0513], ["Si", 0.0004, 0.8329, 0.0514], ["Si", 0.9986, 0.333, 0.0511], ["C", 0.1667, 0.5, 0.0637], ["C", 0.3333, 0.8333, 0.0637], ["C", 0.1667, 1.0, 0.0637], ["C", 0.3333, 0.3333, 0.0637], ["C", 0.5, 0.6667, 0.0637], ["C", 0.5, 0.1667, 0.0637], ["C", 0.6667, 0.5, 0.0637], ["C", 0.8333, 0.8333, 0.0637], ["C", 0.6667, 1.0, 0.0637], ["C", 0.8333, 0.3333, 0.0637], ["C", 0.0, 0.6667, 0.0637], ["C", 0.0, 0.1667, 0.0637], ["Si", 0.1667, 0.5, 0.1021], ["Si", 0.3333, 0.8333, 0.1021], ["Si", 0.1667, 1.0, 0.1021], ["Si", 0.3333, 0.3333, 0.1021], ["Si", 0.5, 0.6667, 0.1021], ["Si", 0.5, 0.1667, 0.1021], ["Si", 0.6667, 0.5, 0.1021], ["Si", 0.8333, 0.8333, 0.1021], ["Si", 0.6667, 1.0, 0.1021], ["Si", 0.8333, 0.3333, 0.1021], ["Si", 0.0, 0.6667, 0.1021], ["Si", 0.0, 0.1667, 0.1021], ["C", 0.1667, 0.6667, 0.1149], ["C", 0.3333, 0.0, 0.1149], ["C", 0.1667, 0.1667, 0.1149], ["C", 0.3333, 0.5, 0.1149], ["C", 0.5, 0.8333, 0.1149], ["C", 0.5, 0.3333, 0.1149], ["C", 0.6667, 0.6667, 0.1149], ["C", 0.8333, 0.0, 0.1149], ["C", 0.6667, 0.1667, 0.1149], ["C", 0.8333, 0.5, 0.1149], ["C", 0.0, 0.8333, 0.1149], ["C", 0.0, 0.3333, 0.1149], ["Si", 0.1667, 0.6667, 0.1532], ["Si", 0.3333, 0.0, 0.1532], ["Si", 0.1667, 0.1667, 0.1532], ["Si", 0.3333, 0.5, 0.1532], ["Si", 0.5, 0.8333, 0.1532], ["Si", 0.5, 0.3333, 0.1532], ["Si", 0.6667, 0.6667, 0.1532], ["Si", 0.8333, 0.0, 0.1532], ["Si", 0.6667, 0.1667, 0.1532], ["Si", 0.8333, 0.5, 0.1532], ["Si", 0.0, 0.8333, 0.1532], ["Si", 0.0, 0.3333, 0.1532], ["C", 1.0, 0.5, 0.1658], ["C", 0.1667, 0.8333, 0.1658], ["C", 0.0, 0.0, 0.1658], ["C", 0.1667, 0.3333, 0.1658], ["C", 0.3333, 0.6667, 0.1658], ["C", 0.3333, 0.1667, 0.1658], ["C", 0.5, 0.5, 0.1658], ["C", 0.6667, 0.8333, 0.1658], ["C", 0.5, 1.0, 0.1658], ["C", 0.6667, 0.3333, 0.1658], ["C", 0.8333, 0.6667, 0.1658], ["C", 0.8333, 0.1667, 0.1658], ["Si", 1.0, 0.5, 0.2042], ["Si", 0.1667, 0.8333, 0.2042], ["Si", 0.0, 0.0, 0.2042], ["Si", 0.1667, 0.3333, 0.2042], ["Si", 0.3333, 0.6667, 0.2042], ["Si", 0.3333, 0.1667, 0.2042], ["Si", 0.5, 0.5, 0.2042], ["Si", 0.6667, 0.8333, 0.2042], ["Si", 0.5, 1.0, 0.2042], ["Si", 0.6667, 0.3333, 0.2042], ["Si", 0.8333, 0.6667, 0.2042], ["Si", 0.8333, 0.1667, 0.2042], ["C", 0.1667, 0.6667, 0.217], ["C", 0.3333, 0.0, 0.217], ["C", 0.1667, 0.1667, 0.217], ["C", 0.3333, 0.5, 0.217], ["C", 0.5, 0.8333, 0.217], ["C", 0.5, 0.3333, 0.217], ["C", 0.6667, 0.6667, 0.217], ["C", 0.8333, 0.0, 0.217], ["C", 0.6667, 0.1667, 0.217], ["C", 0.8333, 0.5, 0.217], ["C", 0.0, 0.8333, 0.217], ["C", 0.0, 0.3333, 0.217], ["H", 0.1667, 0.6667, 0.2387], ["H", 0.3333, 0.0, 0.2387], ["H", 0.1667, 0.1667, 0.2387], ["H", 0.3333, 0.5, 0.2387], ["H", 0.5, 0.8333, 0.2387], ["H", 0.5, 0.3333, 0.2387], ["H", 0.6667, 0.6667, 0.2387], ["H", 0.8333, 0.0, 0.2387], ["H", 0.6667, 0.1667, 0.2387], ["H", 0.8333, 0.5, 0.2387], ["H", 0.0, 0.8333, 0.2387], ["H", 0.0, 0.3333, 0.2387], ["Si", 0.9411, 0.5788, 0.6097], ["O", 0.3457, 0.548, 0.7807], ["Si", 0.5706, 0.6781, 0.6103], ["O", 0.3778, 0.6563, 0.9642], ["O", 0.9534, 0.1065, 0.8141], ["O", 0.6614, 0.3083, 0.5867], ["O", 0.512, 0.5359, 0.7061], ["O", 0.8293, 0.433, 0.7652], ["O", 0.2179, 0.9525, 0.6691], ["Si", 0.7202, 0.2568, 0.8909], ["O", 0.6874, 0.2482, 0.7261], ["O", 0.5056, 0.8016, 0.7577], ["O", 0.7761, 0.9268, 0.7768], ["La", 0.1842, 0.8328, 0.8918], ["O", 0.2753, 0.8341, 0.7123], ["O", 0.7194, 0.1092, 0.8826], ["Si", 0.4319, 0.2292, 0.8916], ["Si", 0.8017, 0.3312, 0.6469], ["Si", 0.7801, 0.005, 0.8056], ["O", 0.3241, 0.2136, 0.9681], ["O", 0.4649, 0.0995, 0.6933], ["Si", 0.5786, 0.9574, 0.8942], ["O", 0.7283, 0.9214, 0.7246], ["O", 0.2212, 0.2706, 0.7958], ["O", 0.8694, 0.0065, 0.9279], ["O", 0.2983, 0.6551, 0.5881], ["Si", 0.1774, 0.4783, 0.8569], ["O", 0.5223, 0.5187, 0.9694], ["O", 0.434, 0.3744, 0.8793], ["Si", 0.0048, 0.658, 0.9542], ["O", 0.2761, 0.0918, 0.8862], ["O", 0.1215, 0.5908, 0.865], ["O", 0.6245, 0.6349, 0.8606], ["O", 0.5746, 0.8356, 0.8746], ["Si", 0.8104, 0.0321, 0.7001], ["O", 0.3163, 0.5211, 0.6741], ["O", 0.6534, 0.8176, 0.5895], ["Si", 0.3408, 0.9336, 0.6852], ["O", 0.9556, 0.3386, 0.6483], ["O", 0.0253, 0.8987, 0.9167], ["La", 0.1033, 0.0787, 0.6741], ["O", 0.1668, 0.3168, 0.5882], ["O", 0.5636, 0.395, 0.7487], ["O", 0.5761, 0.2449, 0.8776], ["Si", 0.1244, 0.9766, 0.7564], ["Si", 0.4575, 0.5016, 0.8586], ["O", 0.6889, 0.8517, 0.9678], ["O", 0.1609, 0.0844, 0.8369], ["O", 0.5063, 0.0666, 0.9642], ["O", 0.6569, 0.3435, 0.9678], ["O", 0.31, 0.1714, 0.5889], ["Si", 0.336, 0.484, 0.7046], ["Si", 0.7203, 0.3973, 0.7414], ["La", 0.0593, 0.1054, 0.8749], ["Si", 0.4644, 0.587, 0.946], ["O", 0.4282, 0.4608, 0.8265], ["Si", 0.2533, 0.2897, 0.949], ["O", 0.9429, 0.6799, 0.869], ["O", 0.9027, 0.4703, 0.8302], ["O", 0.8632, 0.6685, 0.9666], ["La", 0.7929, 0.681, 0.9049], ["O", 0.72, 0.3207, 0.6752], ["O", 0.5042, 0.5314, 0.5907], ["La", 0.1776, 0.4713, 0.6293], ["O", 0.6933, 0.072, 0.6886], ["O", 0.8136, 0.4672, 0.6299], ["O", 0.0778, 0.9893, 0.7864], ["La", 0.3219, 0.8462, 0.6201], ["O", 0.871, 0.6556, 0.5903], ["O", 0.1788, 0.8543, 0.5877], ["O", 0.9857, 0.487, 0.588], ["O", 0.6629, 0.6818, 0.7489], ["La", 0.5678, 0.7489, 0.6688], ["Si", 0.6213, 0.5422, 0.7304], ["Si", 0.5766, 0.2172, 0.945], ["O", 0.4078, 0.858, 0.6664], ["O", 0.7611, 0.5338, 0.7193], ["Si", 0.2162, 0.8292, 0.7425], ["O", 0.8121, 0.167, 0.5873], ["Si", 0.6695, 0.8348, 0.7529], ["O", 0.078, 0.3212, 0.8687], ["O", 0.2885, 0.9957, 0.7551], ["O", 0.1467, 0.1693, 0.9274], ["Si", 0.1089, 0.112, 0.8088], ["O", 0.4654, 0.2379, 0.9248], ["O", 0.7058, 0.2459, 0.9241], ["O", 0.5236, 0.0239, 0.5882], ["O", 0.9629, 0.1741, 0.7076], ["O", 0.0003, 0.516, 0.9679], ["O", 0.61, 0.9501, 0.9264], ["O", 0.0942, 0.0775, 0.7358], ["O", 0.8033, 0.1319, 0.9668], ["Si", 0.1659, 0.1703, 0.6012], ["O", 0.7275, 0.1185, 0.803], ["Si", 0.0849, 0.2273, 0.7322], ["O", 0.1484, 0.8059, 0.9664], ["Si", 0.6899, 0.8129, 0.8575], ["O", 0.8466, 0.9475, 0.6771], ["O", 0.054, 0.3007, 0.7564], ["Si", 0.6718, 0.1721, 0.599], ["O", 0.3443, 0.5542, 0.867], ["O", 0.2314, 0.7104, 0.7607], ["O", 0.4225, 0.9413, 0.8939], ["O", 0.67, 0.688, 0.6354], ["O", 0.588, 0.6706, 0.9243], ["La", 0.9251, 0.3461, 0.7943], ["Si", 0.2991, 0.4364, 0.8059], ["O", 0.7026, 0.8711, 0.8271], ["Si", 0.3483, 0.6556, 0.7573], ["O", 0.231, 0.3138, 0.7121], ["Si", 0.6391, 0.1871, 0.6959], ["O", 0.8542, 0.4107, 0.8829], ["O", 0.1528, 0.322, 0.9694], ["O", 0.4447, 0.6926, 0.6278], ["O", 0.0221, 0.0289, 0.5889], ["O", 0.8402, 0.8787, 0.8735], ["O", 0.3415, 0.4355, 0.9318], ["O", 0.3173, 0.5794, 0.7279], ["O", 0.0166, 0.9958, 0.9691], ["O", 0.6778, 0.1796, 0.6312], ["Si", 0.9441, 0.5353, 0.8596], ["O", 0.0005, 0.649, 0.9225], ["Si", 0.0174, 0.0104, 0.9368], ["Si", 0.7383, 0.9878, 0.9471], ["O", 0.0522, 0.8108, 0.7438], ["O", 0.1823, 0.4643, 0.8231], ["O", 0.1649, 0.1943, 0.6332], ["O", 0.0872, 0.6519, 0.6283]]}, "structure_after_r2scan": {"lattice_angstrom": [[9.228, 5.328, 0.0], [-9.228, 5.328, 0.0], [0.0, 0.0, 49.324]], "sites_fractional": [["Si", 0.9972, 0.4964, 0.555], ["Si", 0.1677, 0.8354, 0.5558], ["Si", 0.0001, 0.9997, 0.5554], ["Si", 0.1669, 0.3312, 0.5544], ["Si", 0.323, 0.6623, 0.5562], ["Si", 0.3306, 0.1661, 0.5554], ["Si", 0.5009, 0.504, 0.5569], ["Si", 0.6632, 0.8284, 0.5564], ["Si", 0.5004, 0.9997, 0.5539], ["Si", 0.6643, 0.3298, 0.5539], ["Si", 0.8409, 0.6631, 0.5574], ["Si", 0.8312, 0.1645, 0.5542], ["C", 0.1612, 0.6653, 0.5423], ["C", 0.335, 0.0022, 0.5427], ["C", 0.1655, 0.1652, 0.5418], ["C", 0.3328, 0.4996, 0.5434], ["C", 0.4966, 0.8297, 0.5435], ["C", 0.4981, 0.3348, 0.544], ["C", 0.6712, 0.6655, 0.5442], ["C", 0.8309, 0.9966, 0.5437], ["C", 0.6659, 0.1648, 0.541], ["C", 0.8314, 0.4965, 0.5425], ["C", 0.9992, 0.833, 0.5435], ["C", 0.0002, 0.3312, 0.5429], ["Si", 0.1655, 0.6665, 0.5046], ["Si", 0.3336, 0.0005, 0.5045], ["Si", 0.1665, 0.1663, 0.5041], ["Si", 0.3334, 0.5, 0.5049], ["Si", 0.499, 0.8323, 0.5049], ["Si", 0.4993, 0.3339, 0.5049], ["Si", 0.6681, 0.6663, 0.5053], ["Si", 0.8326, 0.9988, 0.5048], ["Si", 0.6664, 0.1662, 0.5037], ["Si", 0.8331, 0.5, 0.5045], ["Si", 0.9993, 0.8328, 0.505], ["Si", 0.0002, 0.3332, 0.5044], ["C", 0.1667, 0.5, 0.4919], ["C", 0.3333, 0.8333, 0.4919], ["C", 0.1667, 1.0, 0.4919], ["C", 0.3333, 0.3333, 0.4919], ["C", 0.5, 0.6667, 0.4919], ["C", 0.5, 0.1667, 0.4919], ["C", 0.6667, 0.5, 0.4919], ["C", 0.8333, 0.8333, 0.4919], ["C", 0.6667, 1.0, 0.4919], ["C", 0.8333, 0.3333, 0.4919], ["C", 0.0, 0.6667, 0.4919], ["C", 0.0, 0.1667, 0.4919], ["Si", 0.1667, 0.5, 0.4535], ["Si", 0.3333, 0.8333, 0.4535], ["Si", 0.1667, 1.0, 0.4535], ["Si", 0.3333, 0.3333, 0.4535], ["Si", 0.5, 0.6667, 0.4535], ["Si", 0.5, 0.1667, 0.4535], ["Si", 0.6667, 0.5, 0.4535], ["Si", 0.8333, 0.8333, 0.4535], ["Si", 0.6667, 1.0, 0.4535], ["Si", 0.8333, 0.3333, 0.4535], ["Si", 0.0, 0.6667, 0.4535], ["Si", 0.0, 0.1667, 0.4535], ["C", 0.1667, 0.6667, 0.4407], ["C", 0.3333, 0.0, 0.4407], ["C", 0.1667, 0.1667, 0.4407], ["C", 0.3333, 0.5, 0.4407], ["C", 0.5, 0.8333, 0.4407], ["C", 0.5, 0.3333, 0.4407], ["C", 0.6667, 0.6667, 0.4407], ["C", 0.8333, 0.0, 0.4407], ["C", 0.6667, 0.1667, 0.4407], ["C", 0.8333, 0.5, 0.4407], ["C", 0.0, 0.8333, 0.4407], ["C", 0.0, 0.3333, 0.4407], ["Si", 0.1667, 0.6667, 0.4024], ["Si", 0.3333, 0.0, 0.4024], ["Si", 0.1667, 0.1667, 0.4024], ["Si", 0.3333, 0.5, 0.4024], ["Si", 0.5, 0.8333, 0.4024], ["Si", 0.5, 0.3333, 0.4024], ["Si", 0.6667, 0.6667, 0.4024], ["Si", 0.8333, 0.0, 0.4024], ["Si", 0.6667, 0.1667, 0.4024], ["Si", 0.8333, 0.5, 0.4024], ["Si", 0.0, 0.8333, 0.4024], ["Si", 0.0, 0.3333, 0.4024], ["C", 1.0, 0.5, 0.3898], ["C", 0.1667, 0.8333, 0.3898], ["C", 0.0, 0.0, 0.3898], ["C", 0.1667, 0.3333, 0.3898], ["C", 0.3333, 0.6667, 0.3898], ["C", 0.3333, 0.1667, 0.3898], ["C", 0.5, 0.5, 0.3898], ["C", 0.6667, 0.8333, 0.3898], ["C", 0.5, 1.0, 0.3898], ["C", 0.6667, 0.3333, 0.3898], ["C", 0.8333, 0.6667, 0.3898], ["C", 0.8333, 0.1667, 0.3898], ["Si", 1.0, 0.5, 0.3514], ["Si", 0.1667, 0.8333, 0.3514], ["Si", 0.0, 0.0, 0.3514], ["Si", 0.1667, 0.3333, 0.3514], ["Si", 0.3333, 0.6667, 0.3514], ["Si", 0.3333, 0.1667, 0.3514], ["Si", 0.5, 0.5, 0.3514], ["Si", 0.6667, 0.8333, 0.3514], ["Si", 0.5, 1.0, 0.3514], ["Si", 0.6667, 0.3333, 0.3514], ["Si", 0.8333, 0.6667, 0.3514], ["Si", 0.8333, 0.1667, 0.3514], ["C", 0.1667, 0.6667, 0.3386], ["C", 0.3333, 0.0, 0.3386], ["C", 0.1667, 0.1667, 0.3386], ["C", 0.3333, 0.5, 0.3386], ["C", 0.5, 0.8333, 0.3386], ["C", 0.5, 0.3333, 0.3386], ["C", 0.6667, 0.6667, 0.3386], ["C", 0.8333, 0.0, 0.3386], ["C", 0.6667, 0.1667, 0.3386], ["C", 0.8333, 0.5, 0.3386], ["C", 0.0, 0.8333, 0.3386], ["C", 0.0, 0.3333, 0.3386], ["H", 0.1667, 0.6667, 0.3169], ["H", 0.3333, 0.0, 0.3169], ["H", 0.1667, 0.1667, 0.3169], ["H", 0.3333, 0.5, 0.3169], ["H", 0.5, 0.8333, 0.3169], ["H", 0.5, 0.3333, 0.3169], ["H", 0.6667, 0.6667, 0.3169], ["H", 0.8333, 0.0, 0.3169], ["H", 0.6667, 0.1667, 0.3169], ["H", 0.8333, 0.5, 0.3169], ["H", 0.0, 0.8333, 0.3169], ["H", 0.0, 0.3333, 0.3169], ["Si", 0.0009, 0.4997, 0.0008], ["Si", 0.1665, 0.8301, 0.9996], ["Si", 0.0029, 0.9984, 0.0019], ["Si", 0.1628, 0.3312, 0.0018], ["Si", 0.343, 0.6644, 0.9971], ["Si", 0.3303, 0.1757, 0.0005], ["Si", 0.5043, 0.502, 0.0018], ["Si", 0.6719, 0.8374, 0.0006], ["Si", 0.5002, 0.0132, 0.9973], ["Si", 0.6661, 0.3358, 0.0005], ["Si", 0.8367, 0.6668, 0.9999], ["Si", 0.828, 0.1609, 0.9997], ["C", 0.1738, 0.6661, 0.0118], ["C", 0.3308, 0.0034, 0.0107], ["C", 0.1643, 0.1667, 0.0144], ["C", 0.3342, 0.4991, 0.013], ["C", 0.5017, 0.84, 0.0101], ["C", 0.501, 0.3345, 0.0137], ["C", 0.6712, 0.6704, 0.0129], ["C", 0.8367, 0.0012, 0.0135], ["C", 0.6665, 0.1689, 0.0126], ["C", 0.8335, 0.5003, 0.013], ["C", 0.0018, 0.8315, 0.0134], ["C", 0.9953, 0.3308, 0.0123], ["Si", 0.1689, 0.6666, 0.0504], ["Si", 0.3328, 0.0004, 0.0503], ["Si", 0.1664, 0.1664, 0.0518], ["Si", 0.3332, 0.5002, 0.051], ["Si", 0.4996, 0.8349, 0.0499], ["Si", 0.5, 0.3333, 0.0514], ["Si", 0.6683, 0.6676, 0.0511], ["Si", 0.834, 0.0004, 0.0514], ["Si", 0.6664, 0.1667, 0.0508], ["Si", 0.833, 0.4999, 0.0511], ["Si", 0.0001, 0.8325, 0.0512], ["Si", 0.9984, 0.3325, 0.051], ["C", 0.1667, 0.5, 0.0637], ["C", 0.3333, 0.8333, 0.0637], ["C", 0.1667, 1.0, 0.0637], ["C", 0.3333, 0.3333, 0.0637], ["C", 0.5, 0.6667, 0.0637], ["C", 0.5, 0.1667, 0.0637], ["C", 0.6667, 0.5, 0.0637], ["C", 0.8333, 0.8333, 0.0637], ["C", 0.6667, 1.0, 0.0637], ["C", 0.8333, 0.3333, 0.0637], ["C", 0.0, 0.6667, 0.0637], ["C", 0.0, 0.1667, 0.0637], ["Si", 0.1667, 0.5, 0.1021], ["Si", 0.3333, 0.8333, 0.1021], ["Si", 0.1667, 1.0, 0.1021], ["Si", 0.3333, 0.3333, 0.1021], ["Si", 0.5, 0.6667, 0.1021], ["Si", 0.5, 0.1667, 0.1021], ["Si", 0.6667, 0.5, 0.1021], ["Si", 0.8333, 0.8333, 0.1021], ["Si", 0.6667, 1.0, 0.1021], ["Si", 0.8333, 0.3333, 0.1021], ["Si", 0.0, 0.6667, 0.1021], ["Si", 0.0, 0.1667, 0.1021], ["C", 0.1667, 0.6667, 0.1149], ["C", 0.3333, 0.0, 0.1149], ["C", 0.1667, 0.1667, 0.1149], ["C", 0.3333, 0.5, 0.1149], ["C", 0.5, 0.8333, 0.1149], ["C", 0.5, 0.3333, 0.1149], ["C", 0.6667, 0.6667, 0.1149], ["C", 0.8333, 0.0, 0.1149], ["C", 0.6667, 0.1667, 0.1149], ["C", 0.8333, 0.5, 0.1149], ["C", 0.0, 0.8333, 0.1149], ["C", 0.0, 0.3333, 0.1149], ["Si", 0.1667, 0.6667, 0.1532], ["Si", 0.3333, 0.0, 0.1532], ["Si", 0.1667, 0.1667, 0.1532], ["Si", 0.3333, 0.5, 0.1532], ["Si", 0.5, 0.8333, 0.1532], ["Si", 0.5, 0.3333, 0.1532], ["Si", 0.6667, 0.6667, 0.1532], ["Si", 0.8333, 0.0, 0.1532], ["Si", 0.6667, 0.1667, 0.1532], ["Si", 0.8333, 0.5, 0.1532], ["Si", 0.0, 0.8333, 0.1532], ["Si", 0.0, 0.3333, 0.1532], ["C", 1.0, 0.5, 0.1658], ["C", 0.1667, 0.8333, 0.1658], ["C", 0.0, 0.0, 0.1658], ["C", 0.1667, 0.3333, 0.1658], ["C", 0.3333, 0.6667, 0.1658], ["C", 0.3333, 0.1667, 0.1658], ["C", 0.5, 0.5, 0.1658], ["C", 0.6667, 0.8333, 0.1658], ["C", 0.5, 1.0, 0.1658], ["C", 0.6667, 0.3333, 0.1658], ["C", 0.8333, 0.6667, 0.1658], ["C", 0.8333, 0.1667, 0.1658], ["Si", 1.0, 0.5, 0.2042], ["Si", 0.1667, 0.8333, 0.2042], ["Si", 0.0, 0.0, 0.2042], ["Si", 0.1667, 0.3333, 0.2042], ["Si", 0.3333, 0.6667, 0.2042], ["Si", 0.3333, 0.1667, 0.2042], ["Si", 0.5, 0.5, 0.2042], ["Si", 0.6667, 0.8333, 0.2042], ["Si", 0.5, 1.0, 0.2042], ["Si", 0.6667, 0.3333, 0.2042], ["Si", 0.8333, 0.6667, 0.2042], ["Si", 0.8333, 0.1667, 0.2042], ["C", 0.1667, 0.6667, 0.217], ["C", 0.3333, 0.0, 0.217], ["C", 0.1667, 0.1667, 0.217], ["C", 0.3333, 0.5, 0.217], ["C", 0.5, 0.8333, 0.217], ["C", 0.5, 0.3333, 0.217], ["C", 0.6667, 0.6667, 0.217], ["C", 0.8333, 0.0, 0.217], ["C", 0.6667, 0.1667, 0.217], ["C", 0.8333, 0.5, 0.217], ["C", 0.0, 0.8333, 0.217], ["C", 0.0, 0.3333, 0.217], ["H", 0.1667, 0.6667, 0.2387], ["H", 0.3333, 0.0, 0.2387], ["H", 0.1667, 0.1667, 0.2387], ["H", 0.3333, 0.5, 0.2387], ["H", 0.5, 0.8333, 0.2387], ["H", 0.5, 0.3333, 0.2387], ["H", 0.6667, 0.6667, 0.2387], ["H", 0.8333, 0.0, 0.2387], ["H", 0.6667, 0.1667, 0.2387], ["H", 0.8333, 0.5, 0.2387], ["H", 0.0, 0.8333, 0.2387], ["H", 0.0, 0.3333, 0.2387], ["Si", 0.9376, 0.5715, 0.6101], ["O", 0.3373, 0.516, 0.7798], ["Si", 0.5697, 0.6707, 0.6099], ["O", 0.3758, 0.6517, 0.9642], ["O", 0.9422, 0.076, 0.8135], ["O", 0.6592, 0.3039, 0.5868], ["O", 0.5053, 0.5025, 0.7049], ["O", 0.8179, 0.4041, 0.7661], ["O", 0.2192, 0.9344, 0.6683], ["Si", 0.7097, 0.2393, 0.8908], ["O", 0.6837, 0.221, 0.7265], ["O", 0.4982, 0.7736, 0.7586], ["O", 0.7692, 0.8901, 0.7769], ["La", 0.1755, 0.8175, 0.8901], ["O", 0.2697, 0.8119, 0.7121], ["O", 0.7077, 0.0917, 0.8821], ["Si", 0.4217, 0.2112, 0.892], ["Si", 0.7984, 0.3222, 0.6473], ["Si", 0.7696, 0.9716, 0.8052], ["O", 0.3228, 0.2098, 0.9682], ["O", 0.4635, 0.0773, 0.6934], ["Si", 0.569, 0.9401, 0.8945], ["O", 0.7152, 0.8946, 0.7248], ["O", 0.2117, 0.2432, 0.7976], ["O", 0.8703, 0.0092, 0.928], ["O", 0.2972, 0.6517, 0.5883], ["Si", 0.1661, 0.4591, 0.8559], ["O", 0.5195, 0.5136, 0.9693], ["O", 0.4176, 0.3525, 0.8796], ["Si", 0.004, 0.6546, 0.9543], ["O", 0.2668, 0.0728, 0.8868], ["O", 0.1101, 0.5715, 0.8639], ["O", 0.612, 0.6139, 0.8618], ["O", 0.5623, 0.8178, 0.8746], ["Si", 0.8045, 0.0062, 0.7008], ["O", 0.3115, 0.4982, 0.6736], ["O", 0.65, 0.8121, 0.5895], ["Si", 0.3384, 0.9124, 0.6852], ["O", 0.9525, 0.3303, 0.648], ["O", 0.016, 0.8892, 0.9167], ["La", 0.0976, 0.0552, 0.6737], ["O", 0.1647, 0.3116, 0.5885], ["O", 0.5534, 0.3641, 0.7481], ["O", 0.5657, 0.2285, 0.8775], ["Si", 0.1242, 0.9527, 0.7573], ["Si", 0.4454, 0.4812, 0.8591], ["O", 0.6901, 0.8482, 0.9677], ["O", 0.1447, 0.0528, 0.8384], ["O", 0.502, 0.057, 0.9644], ["O", 0.653, 0.335, 0.9674], ["O", 0.3087, 0.1687, 0.5888], ["Si", 0.3315, 0.4581, 0.7039], ["Si", 0.7115, 0.3678, 0.7419], ["La", 0.0477, 0.0879, 0.876], ["Si", 0.461, 0.5814, 0.946], ["O", 0.4193, 0.4409, 0.8269], ["Si", 0.2508, 0.2839, 0.9489], ["O", 0.9297, 0.659, 0.8684], ["O", 0.8891, 0.4449, 0.8303], ["O", 0.8614, 0.6636, 0.9663], ["La", 0.7867, 0.6656, 0.9057], ["O", 0.717, 0.3028, 0.6759], ["O", 0.5053, 0.5254, 0.5903], ["La", 0.1747, 0.4624, 0.6297], ["O", 0.694, 0.0522, 0.6881], ["O", 0.811, 0.4602, 0.6307], ["O", 0.0775, 0.9637, 0.7873], ["La", 0.3199, 0.8384, 0.6202], ["O", 0.87, 0.6504, 0.5905], ["O", 0.1806, 0.8517, 0.5879], ["O", 0.9818, 0.4807, 0.5882], ["O", 0.6514, 0.6517, 0.7474], ["La", 0.5645, 0.7273, 0.6689], ["Si", 0.6127, 0.5108, 0.7298], ["Si", 0.5709, 0.2057, 0.9452], ["O", 0.406, 0.8374, 0.6664], ["O", 0.7552, 0.5047, 0.7198], ["Si", 0.2112, 0.8031, 0.7425], ["O", 0.8092, 0.1626, 0.5873], ["Si", 0.6604, 0.8045, 0.7529], ["O", 0.0637, 0.3003, 0.8668], ["O", 0.2865, 0.968, 0.7558], ["O", 0.1463, 0.1616, 0.9274], ["Si", 0.0992, 0.0831, 0.8099], ["O", 0.4593, 0.2259, 0.925], ["O", 0.6972, 0.2305, 0.9239], ["O", 0.5207, 0.0196, 0.5882], ["O", 0.9574, 0.1444, 0.7089], ["O", 0.0002, 0.513, 0.9678], ["O", 0.6063, 0.9385, 0.9265], ["O", 0.0982, 0.0573, 0.737], ["O", 0.7985, 0.1274, 0.9669], ["Si", 0.1635, 0.1642, 0.6012], ["O", 0.7147, 0.0829, 0.8013], ["Si", 0.0825, 0.203, 0.733], ["O", 0.1461, 0.8023, 0.9664], ["Si", 0.6774, 0.7912, 0.8583], ["O", 0.8422, 0.9217, 0.678], ["O", 0.0523, 0.279, 0.7568], ["Si", 0.669, 0.1673, 0.5989], ["O", 0.3315, 0.5339, 0.8668], ["O", 0.2236, 0.6805, 0.7599], ["O", 0.4129, 0.9239, 0.8947], ["O", 0.6714, 0.6803, 0.6346], ["O", 0.5851, 0.6637, 0.9243], ["La", 0.9084, 0.3136, 0.7955], ["Si", 0.2891, 0.4112, 0.8061], ["O", 0.6898, 0.8418, 0.8273], ["Si", 0.3416, 0.627, 0.7571], ["O", 0.2238, 0.289, 0.7115], ["Si", 0.6376, 0.165, 0.6959], ["O", 0.845, 0.3927, 0.8831], ["O", 0.1501, 0.3166, 0.9691], ["O", 0.442, 0.6779, 0.6279], ["O", 0.02, 0.0245, 0.5887], ["O", 0.8278, 0.8604, 0.8743], ["O", 0.3391, 0.4297, 0.9317], ["O", 0.3189, 0.5572, 0.7271], ["O", 0.014, 0.9903, 0.969], ["O", 0.6743, 0.1729, 0.6311], ["Si", 0.932, 0.5148, 0.8593], ["O", 0.9987, 0.6426, 0.9225], ["Si", 0.0139, 0.0041, 0.9369], ["Si", 0.7366, 0.9841, 0.9471], ["O", 0.0487, 0.7875, 0.7442], ["O", 0.1744, 0.4462, 0.8222], ["O", 0.1612, 0.1826, 0.6333], ["O", 0.0845, 0.6455, 0.6284]]}, "definitions": "The barrier for holes is the channel's valence edge less the insulator's, and that for electrons is the insulator's conduction edge less the channel's. By our own rule, the glass's valence edge passes over one filled level for every 20 anions, which in oxides usually puts it 0.2 to 0.7 eV under the highest, and with nitrogen can put it further. Its conduction edge passes over up to as many empty levels that are spread over fewer than ten atoms.", "notes_on_the_results": {"known_limit": "Against 12 measured cases on GaN and SiC, ten of this method's conduction edges were within about 0.8 eV, as often high as low. MgO's was about 3 eV too low, and that of an oxide of Al and Ti 1.5 eV too high. So a change in the barrier for electrons between insulators was no better than predicting none. "}, "run_times": ["r²SCAN and HSE06 on the channel's crystal (8 atoms): 8 s on 16 vCPUs (Intel Xeon).", "melt, quench and vibrations of the glass with PET-MAD, 6 runs (116 atoms): 2,178 to 2,872 s each on 4 vCPUs (AMD EPYC).", "r²SCAN relaxation of the glass in the DFT code, 6 runs (116 atoms): 149 to 492 s each on 16 vCPUs (AMD EPYC).", "levels of the glass in the DFT code, once with HSE06 and twice with dielectric-dependent PBE0, 6 runs (116 atoms): 288 to 485 s each on 16 vCPUs (AMD EPYC, Intel Xeon).", "melt and quench of the insulator on the channel with PET-MAD, 10 runs (296 atoms): 1,077 to 1,782 s each on 16 vCPUs (AMD EPYC).", "r²SCAN relaxation of the stack in the DFT code, 10 runs (392 atoms): 260 to 759 s each on 16 vCPUs (AMD EPYC, Intel Xeon)."]}